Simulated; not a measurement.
{"formula": "Zn2SnO4", "space_group": "Cmmm", "property": "electronic permittivity and Born charges", "method": {"name": "HSE06 perturbation theory, with the ions held, on the structure from r²SCAN", "program": "dft", "known_error": "In our tests of HSE06 on 19 crystals without moments, the electronic permittivity was typically 2% from the measured one, and at worst 35% too low."}, "notes": ["Those differ slightly, which adds to the error of any difference between the runs, and can by itself fail a check.", "The indices and the reflectance, at normal incidence, hold well below the gap and above the vibrations, and the polarisability is by Clausius and Mossotti's relation. A single permittivity is a mean over directions, and the single index and the reflectance follow from the mean electronic permittivity. The principal indices are listed lowest first, and the birefringence is their spread.", "Tensors have x along a and y in the plane of a and b, and a Born tensor is that of the atom at its site's listed position, with a row for each direction of the field. An element's sites are numbered in the structure's order.", "The structure's stability wasn't tested in HSE06.", "The values leave out spin–orbit coupling.", "The remaining notes are on the crystal's structure and ground state.", "The gap of an oxide of Zn, Cd, In or tetravalent Sn in r²SCAN is often half the real one."], "caution": "Some of these results are doubtful; see the notes after them.", "values": {"electronic_permittivity": 3.91, "refractive_index": 1.98, "principal_refractive_indices": [1.936, 1.995, 2.003], "birefringence": 0.066, "reflectance_below_the_gap": 0.108, "electronic_polarisability_Å3_per_formula_unit": 9.63, "electronic_permittivity_tensor": [[3.75, 0, 0], [0, 4.01, 0], [0, 0, 3.98]], "born_charges_e": [{"site": "Zn", "mean": 2.21, "tensor": [[2.19, 0, 0], [0, 2.31, 0], [0, 0, 2.12]]}, {"site": "Sn", "mean": 4.01, "tensor": [[3.58, 0, 0], [0, 3.96, 0], [0, 0, 4.5]]}, {"site": "O1", "mean": -2.24, "tensor": [[-2.63, 0, 0], [0, -1.89, 0], [0, 0, -2.21]]}, {"site": "O2", "mean": -1.97, "tensor": [[-1.35, 0, 0], [0, -2.4, 0], [0, 0, -2.16]]}]}, "measured": ["Measured on Zn2SnO4 (Fd-3m): electronic permittivity 4.13 (film, optical reflectance).", "Measured on Zn2SnO4 (Fd-3m): electronic permittivity 4.06 (film, optical reflectance).", "Measured on Zn2SnO4 (Fd-3m): refractive index 2."], "structure": {"cell": {"a": 5.701, "b": 8.912, "c": 3.222}, "sites": [["Zn", "4i", 0, 0.163, 0], ["Sn", "2c", 0.5, 0, 0.5], ["O", "4g", 0.2533, 0, 0], ["O", "4j", 0, 0.2759, 0.5]], "relaxed_in": "r²SCAN", "starting_structure": "a guess, made by putting other elements into another crystal's structure, and relaxing or resizing it with learned potentials"}, "ground_state": {"method": "r²SCAN", "program": "dft", "energy_above_hull_meV_per_atom": 51, "magnetic_order": "none"}, "notes_on_the_results": {"notes": ["Where the gap without exact exchange is narrow or closed, as it is here, HSE06's electronic permittivity can be far off.", "The remaining notes are on the crystal's structure and ground state.", "Another structure of this formula, one from the Materials Project in space group Imma, lies 32 meV per atom below the crystal."]}, "run_times": {"this_property": ["HSE06 single point (7 atoms, 96 k-points): 7 s on 16 vCPUs (AMD EPYC).", "HSE06 DFPT permittivity and Born charges with their ground state (7 atoms, 96 k-points): 5.8 min on 16 vCPUs (AMD EPYC).", "HSE06 DFPT permittivity and Born charges with their ground state (7 atoms, 432 k-points, 432-point k-mesh for the field's response in a reduced basis, 1,152-point k-mesh for the sum of the electric susceptibility, 4×4×4 k-mesh for the exact exchange in that response): 17 min on 32 vCPUs (AMD EPYC).", "r²SCAN DFPT permittivity and Born charges with their ground state (7 atoms, 96 k-points): 58 s on 4 vCPUs (AMD EPYC).", "r²SCAN DFPT permittivity and Born charges with their ground state (7 atoms, 288 k-points, further k-points of its own for the field's response): 30 s on 16 vCPUs (AMD EPYC).", "Together these used 11 vCPU-hours."]}}